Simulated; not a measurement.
{"material": "amorphous SiO₂/largely crystalline HfO₂ with an oxide layer of 75% Ti and 25% In", "family": "dipole layers between amorphous silica and largely crystalline hafnia", "design": {"dopant": "In", "codopant": "Ti", "share": 75}, "added_cations_1e14_per_cm2": {"In": 1.81, "Ti": 5.44}, "method": "Learned potentials made this structure. NEP89 quenched the two films, and PET-MAD relaxed them, and then, with every mass set to 25 u, melted the middle of the stack at 5000 K, held it at 3200 K for 4.5 ps, cooled it to 1400 K in 9 ps and then to 100 K, and relaxed it. r²SCAN at 500 eV (PAW, Γ point, dipole correction) then relaxed it for up to 12 steps, towards 0.12 eV/Å. Atoms tagged 0 stayed where the potentials put them, and those tagged 2 moved as one body. The undoped stacks' and crystalline oxides' values were calculated beforehand in the DFT code, with the same PAW files. A threshold shift is the vacuum step of a blank, which is the same stack with a layer of HfO₂, less this stack's.", "check_against_measurements": "This method missed its check: for six elements, differences between mean shifts were 0.32 V off, where 0.25 was allowed and predicting no change gives 0.44. That supports a large change's direction, and not its size. The other quantities are unchecked. No measured shift was compared for In. Measured with Ti alone, in other stacks: about +0.25 V for 1 nm of its oxide (Maeng et al., Applied Physics Letters 96, 082905, 2010).", "limits": "There is no silicon channel, gate metal or fixed charge, and the layer was put at the interface by hand. The potentials have no explicit long-range electrostatics. PET-MAD's energies favour large dipoles more than r²SCAN's do, so it probably exaggerates differences between layers. The slab's free faces can set its gap. The melt's height is fixed by an assumed volume for each oxide, which the added thickness mostly repeats.", "note": "This is one small glass. Its step scatters from glass to glass by 0.6 to 1.2 V, depending on the layer, so only the mean of many is a prediction. A state's shares are as the DFT code divides it among the atoms, and another division would give other shares.", "zero_of_the_shifts": "The blank only adds HfO₂ to HfO₂, which should shift nothing, yet its vacuum step lies 0.26 ± 0.05 V from that of the stack with no layer, for an unknown cause. So the zero of these shifts is unsure by about that much, and those from the blank were mostly more negative than the measured ones. This layer's mean shift is negative from the blank and positive from the stack with no layer, so the calculation doesn't show which way it moves a threshold.", "threshold_shift_of_all_cells_V": {"mean": -0.133, "standard_error": 0.06, "cells": 127, "mean_from_the_stack_with_no_layer": 0.128}, "r2SCAN": {"vacuum_step_hafnia_less_silica_eV": 0.133, "slab_gap_eV": 1.735, "highest_filled_state_shares": {"O": 0.96, "Si": 0.0, "Hf": 0.04, "Ti": 0.0, "In": 0.0}, "lowest_empty_state_shares": {"O": 0.21, "Si": 0.01, "Hf": 0.03, "Ti": 0.75, "In": 0.0}, "threshold_shift_V": -1.099, "largest_force_left_eV_per_angstrom": 0.083, "dopants": {"In": {"effective_coordination_number": 4.19, "oxygen_bond_angstrom": 2.084, "share_of_its_oxygens_on_Si": 0.8, "share_of_its_oxygens_on_Hf": 0.3}, "Ti": {"effective_coordination_number": 4.1, "oxygen_bond_angstrom": 1.855, "share_of_its_oxygens_on_Si": 0.56, "share_of_its_oxygens_on_Hf": 0.48}}, "Si_O_Si_bridges": 37, "oxygens_on_one_Si": 22, "O_O_bonds": 0}, "HSE06_on_that_structure": {"vacuum_step_hafnia_less_silica_eV": 0.136, "slab_gap_eV": 2.928}, "structure_from_the_learned_potentials": {"cell_angstrom": [10.5, 10.5, 29.0], "elements": "O Si Si Si O O O Si O O O O O O O Si O O Si Si O O Si O O Si O O Si O Si O Si O Si O O O Si O O O O O Si Si O O O Si O O O O Si O O Si O O O O O Si O Si O Si Si Si O O O O Hf O O O Hf Hf O Hf O Hf Hf O O Hf O O O O Hf O O O O Hf Hf O O O Hf O O Hf O O O O Hf O Hf Hf O O Hf Hf Hf O O O O O O O O O Hf O O Hf Hf Hf Hf O O O O Hf O O O O O O O O Ti In O Ti Ti Ti Ti O O O O Ti O O O In O O O", "tags": "00010101100101010011101101110001011110000001000010010101011110101100010112121211111222221212111212222222112122211212121121221211112122121122211111111111111111111111111", "positions_angstrom": [[7.743, 0.365, 5.621], [9.655, 6.299, 8.24], [7.18, 1.645, 6.496], [8.901, 6.557, 11.301], [1.966, 5.513, 5.823], [2.748, 3.983, 9.747], [10.245, 7.582, 7.454], [1.844, 9.325, 10.35], [2.964, 9.944, 11.359], [6.762, 8.245, 5.426], [7.498, 1.3, 8.074], [1.407, 2.236, 11.115], [8.402, 5.485, 7.589], [6.684, 3.382, 12.581], [0.429, 5.288, 8.161], [6.65, 9.126, 14.454], [3.124, 0.401, 6.847], [3.268, 7.054, 7.585], [0.457, 1.318, 10.142], [2.277, 3.602, 11.228], [8.243, 5.104, 11.708], [9.973, 4.476, 5.869], [4.87, 6.852, 11.236], [7.862, 7.763, 11.369], [5.882, 6.712, 7.414], [9.717, 4.792, 17.29], [4.154, 2.308, 14.808], [7.173, 10.054, 10.212], [1.796, 0.036, 7.717], [5.55, 1.588, 6.296], [4.544, 6.226, 8.172], [9.464, 1.932, 10.304], [3.195, 3.532, 8.264], [9.379, 6.556, 9.777], [10.347, 3.96, 14.539], [9.28, 3.144, 13.675], [8.882, 6.09, 16.729], [1.057, 1.199, 8.612], [6.973, 10.341, 8.623], [4.412, 6.795, 5.287], [4.245, 4.676, 7.789], [9.366, 8.758, 5.435], [4.045, 2.17, 8.372], [5.932, 5.987, 12.075], [7.913, 9.271, 6.015], [8.308, 4.665, 6.192], [7.144, 5.593, 5.388], [2.264, 9.379, 8.763], [1.305, 3.336, 14.509], [2.872, 6.86, 6.007], [5.365, 10.351, 8.265], [4.701, 6.347, 9.748], [7.734, 9.245, 7.664], [1.575, 7.783, 10.726], [6.051, 6.814, 5.802], [3.565, 9.092, 13.838], [7.751, 3.126, 6.166], [6.857, 9.001, 11.426], [0.518, 10.255, 10.63], [5.995, 10.446, 15.155], [10.487, 5.581, 14.618], [1.903, 3.441, 7.252], [1.395, 4.836, 11.827], [0.908, 4.65, 6.729], [3.596, 3.384, 12.182], [6.762, 5.029, 13.098], [0.64, 10.018, 6.746], [0.274, 8.526, 6.255], [4.538, 0.976, 7.414], [3.418, 10.392, 12.849], [1.712, 7.989, 5.617], [6.996, 9.604, 12.92], [5.469, 2.051, 17.474], [2.194, 5.782, 21.892], [2.178, 0.326, 18.471], [10.167, 2.287, 21.685], [2.252, 7.805, 16.435], [2.195, 9.282, 21.895], [5.229, 2.294, 19.594], [10.087, 2.288, 19.443], [10.417, 8.225, 15.341], [2.181, 1.915, 15.551], [0.607, 7.733, 19.981], [3.66, 9.281, 23.292], [6.325, 0.538, 22.19], [7.44, 2.289, 21.893], [4.912, 5.787, 21.708], [6.325, 7.536, 22.191], [5.442, 4.763, 14.195], [4.955, 0.535, 23.665], [4.692, 0.903, 12.62], [7.77, 4.038, 23.709], [9.879, 9.508, 19.653], [5.497, 9.637, 17.648], [1.116, 2.157, 17.88], [7.437, 9.288, 21.895], [3.188, 5.481, 15.412], [3.66, 2.281, 23.292], [8.917, 2.286, 23.273], [10.209, 7.537, 23.64], [7.769, 0.539, 23.708], [10.166, 5.786, 21.685], [3.659, 5.781, 23.29], [4.912, 9.287, 21.709], [9.234, 3.946, 18.534], [9.4, 9.943, 16.362], [2.512, 7.531, 23.709], [6.204, 0.551, 20.056], [2.512, 4.031, 23.708], [4.956, 7.533, 23.665], [1.08, 0.532, 22.173], [0.447, 9.434, 17.9], [1.903, 7.635, 18.524], [1.08, 4.031, 22.17], [3.553, 1.33, 19.265], [2.512, 0.531, 23.713], [2.249, 4.035, 18.521], [8.917, 5.785, 23.273], [1.825, 9.256, 15.024], [8.922, 0.74, 19.829], [10.21, 4.033, 23.641], [6.061, 7.423, 19.899], [10.208, 0.536, 23.641], [4.956, 4.035, 23.666], [0.901, 0.506, 20.02], [4.913, 2.288, 21.709], [8.839, 1.248, 17.179], [0.701, 0.321, 15.706], [6.523, 9.254, 19.243], [0.819, 5.359, 17.287], [2.195, 2.28, 21.894], [5.078, 5.582, 19.459], [1.08, 7.532, 22.17], [8.916, 9.286, 23.273], [5.101, 3.826, 16.144], [7.439, 5.787, 21.893], [5.809, 7.786, 14.559], [6.281, 4.046, 20.044], [7.77, 7.536, 23.707], [6.325, 4.037, 22.191], [10.165, 9.286, 21.685], [9.683, 3.654, 16.043], [3.028, 9.077, 18.95], [3.144, 3.27, 16.822], [8.315, 9.045, 18.372], [2.252, 0.595, 13.784], [7.815, 5.862, 14.088], [3.52, 6.64, 12.108], [1.627, 6.263, 15.557], [4.228, 6.732, 14.079], [8.688, 0.571, 14.782], [8.401, 2.099, 15.625], [1.435, 6.657, 12.134], [4.896, 2.629, 13.152], [5.048, 0.47, 16.593], [7.99, 8.611, 15.327], [5.359, 8.397, 11.224], [0.991, 3.755, 20.012], [5.482, 5.125, 17.544], [8.951, 6.911, 15.103], [1.823, 7.283, 13.922], [3.053, 6.035, 18.788], [10.113, 6.898, 12.314], [8.637, 3.042, 11.724], [3.148, 0.182, 16.448], [3.862, 3.869, 19.608], [6.818, 2.906, 15.5]]}, "structure_after_r2SCAN": {"cell_angstrom": [10.5, 10.5, 29.0], "elements": "O Si Si Si O O O Si O O O O O O O Si O O Si Si O O Si O O Si O O Si O Si O Si O Si O O O Si O O O O O Si Si O O O Si O O O O Si O O Si O O O O O Si O Si O Si Si Si O O O O Hf O O O Hf Hf O Hf O Hf Hf O O Hf O O O O Hf O O O O Hf Hf O O O Hf O O Hf O O O O Hf O Hf Hf O O Hf Hf Hf O O O O O O O O O Hf O O Hf Hf Hf Hf O O O O Hf O O O O O O O O Ti In O Ti Ti Ti Ti O O O O Ti O O O In O O O", "tags": "00010101100101010011101101110001011110000001000010010101011110101100010112121211111222221212111212222222112122211212121121221211112122121122211111111111111111111111111", "positions_angstrom": [[7.743, 0.365, 5.621], [9.655, 6.299, 8.24], [7.18, 1.645, 6.496], [8.914, 6.565, 11.278], [1.966, 5.513, 5.823], [2.711, 3.981, 9.727], [10.245, 7.582, 7.454], [1.833, 9.297, 10.34], [2.968, 9.919, 11.309], [6.762, 8.245, 5.426], [7.498, 1.3, 8.074], [1.408, 2.197, 11.106], [8.402, 5.485, 7.589], [6.704, 3.368, 12.497], [0.429, 5.288, 8.161], [6.689, 9.055, 14.438], [3.124, 0.401, 6.847], [3.268, 7.054, 7.585], [0.452, 1.286, 10.139], [2.268, 3.568, 11.213], [8.272, 5.099, 11.618], [9.973, 4.476, 5.869], [4.881, 6.834, 11.227], [7.857, 7.753, 11.304], [5.882, 6.712, 7.414], [9.799, 4.681, 17.21], [4.187, 2.269, 14.678], [7.161, 10.056, 10.208], [1.796, 0.036, 7.717], [5.55, 1.588, 6.296], [4.544, 6.226, 8.172], [9.463, 1.902, 10.259], [3.195, 3.532, 8.264], [9.421, 6.592, 9.764], [10.403, 3.863, 14.447], [9.344, 3.049, 13.576], [8.948, 5.973, 16.666], [1.057, 1.199, 8.612], [6.973, 10.341, 8.623], [4.412, 6.795, 5.287], [4.245, 4.676, 7.789], [9.366, 8.758, 5.435], [4.045, 2.17, 8.372], [5.96, 5.98, 12.054], [7.913, 9.271, 6.015], [8.308, 4.665, 6.192], [7.144, 5.593, 5.388], [2.264, 9.379, 8.763], [1.353, 3.227, 14.438], [2.872, 6.86, 6.007], [5.365, 10.351, 8.265], [4.728, 6.336, 9.735], [7.734, 9.245, 7.664], [1.578, 7.748, 10.691], [6.051, 6.814, 5.802], [3.63, 9.025, 13.751], [7.751, 3.126, 6.166], [6.852, 8.983, 11.41], [0.508, 10.222, 10.616], [6.042, 10.377, 15.142], [10.525, 5.485, 14.512], [1.903, 3.441, 7.252], [1.373, 4.785, 11.823], [0.908, 4.65, 6.729], [3.612, 3.347, 12.109], [6.762, 4.986, 13.065], [0.64, 10.018, 6.746], [0.274, 8.526, 6.255], [4.538, 0.976, 7.414], [3.472, 10.341, 12.788], [1.712, 7.989, 5.617], [7.011, 9.552, 12.908], [5.6, 1.911, 17.345], [2.296, 5.583, 21.759], [2.261, 0.134, 18.356], [10.269, 2.087, 21.552], [2.342, 7.705, 16.317], [2.297, 9.083, 21.762], [5.35, 2.121, 19.484], [10.18, 2.102, 19.317], [10.459, 8.077, 15.303], [2.215, 1.829, 15.518], [0.71, 7.55, 19.839], [3.763, 9.082, 23.159], [6.427, 0.339, 22.057], [7.542, 2.09, 21.76], [5.014, 5.588, 21.575], [6.427, 7.337, 22.058], [5.469, 4.714, 14.152], [5.058, 0.336, 23.532], [4.746, 0.841, 12.526], [7.873, 3.839, 23.576], [9.973, 9.316, 19.537], [5.566, 9.402, 17.572], [1.246, 1.975, 17.675], [7.54, 9.088, 21.762], [3.142, 5.385, 15.251], [3.762, 2.081, 23.159], [9.019, 2.087, 23.14], [10.312, 7.337, 23.507], [7.871, 0.34, 23.575], [10.268, 5.586, 21.552], [3.762, 5.582, 23.157], [5.014, 9.087, 21.576], [9.355, 3.809, 18.447], [9.459, 9.836, 16.281], [2.614, 7.331, 23.576], [6.302, 0.37, 19.924], [2.615, 3.832, 23.575], [5.058, 7.333, 23.533], [1.183, 0.332, 22.04], [0.524, 9.293, 17.773], [1.999, 7.453, 18.392], [1.183, 3.832, 22.038], [3.703, 1.145, 19.011], [2.614, 0.332, 23.58], [2.372, 3.891, 18.426], [9.019, 5.586, 23.14], [1.899, 9.195, 14.945], [9.032, 0.557, 19.707], [10.313, 3.834, 23.508], [6.17, 7.217, 19.792], [10.31, 0.337, 23.508], [5.058, 3.836, 23.534], [0.998, 0.345, 19.89], [5.015, 2.089, 21.576], [8.928, 1.147, 17.086], [0.73, 0.206, 15.583], [6.603, 9.058, 19.169], [0.896, 5.25, 17.187], [2.297, 2.081, 21.762], [5.18, 5.408, 19.356], [1.182, 7.333, 22.038], [9.018, 9.086, 23.14], [5.207, 3.678, 16.058], [7.542, 5.587, 21.761], [5.831, 7.728, 14.566], [6.394, 3.863, 19.9], [7.873, 7.337, 23.574], [6.427, 3.838, 22.058], [10.268, 9.087, 21.552], [9.75, 3.562, 15.95], [3.11, 8.897, 18.828], [3.26, 3.173, 16.724], [8.388, 8.895, 18.277], [2.318, 0.537, 13.73], [7.847, 5.786, 14.028], [3.529, 6.581, 12.076], [1.626, 6.192, 15.463], [4.26, 6.678, 14.049], [8.734, 0.455, 14.691], [8.478, 1.987, 15.518], [1.437, 6.621, 12.102], [4.921, 2.569, 13.058], [5.09, 0.291, 16.607], [8.038, 8.527, 15.273], [5.354, 8.383, 11.212], [1.108, 3.53, 19.877], [5.571, 5.004, 17.42], [8.998, 6.818, 15.049], [1.826, 7.26, 13.827], [3.158, 5.871, 18.696], [10.107, 6.903, 12.309], [8.65, 3.06, 11.648], [3.19, 0.033, 16.331], [3.97, 3.685, 19.509], [6.908, 2.816, 15.339]]}, "run_times": ["melt and quench of 2 cells with the learned potential PET-MAD, 64 runs (167 atoms): 2,274 to 6,223 s each on 4 vCPUs (AMD EPYC, Intel Xeon).", "r²SCAN relaxation, 128 runs (167 atoms): 106 to 886 s each on 16 vCPUs (AMD EPYC, Intel Xeon).", "HSE06 single point, 4 runs (167 atoms): 436 to 831 s each on 16 vCPUs (AMD EPYC, Intel Xeon)."]}